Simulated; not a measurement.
{"formula": "Y6PdSi2", "space_group": "P-62m", "property": "magnetic moments under pressure", "method": {"name": "r²SCAN, from cells of slightly less and more volume with the shape and atoms relaxed, at 0 K", "program": "dft", "known_error": "In our tests of r²SCAN on three strongly magnetic metals, the net moment's fall with pressure was within 12% of the measured one in two of them, but three times too small in YFe₂, and in 29 crystals whose d ln m/d ln V was 1 or more, another meta-GGA found no magnetic order in half, and typically differed by a factor of two in the rest."}, "notes": ["The remaining notes are on the crystal's structure and ground state.", "r²SCAN can give a metal moments that are too large, or that the real one lacks, and can choose the wrong order."], "values": {"log_moment_slope_with_log_volume": 0.24, "hydrostatic_bulk_modulus_GPa": 67.1}, "structure": {"cell": {"a": 7.965, "c": 4.188}, "sites": [["Y", "3f", 0.4083, 0, 0], ["Y", "3g", 0.7408, 0, 0.5], ["Pd", "1a", 0, 0, 0], ["Si", "2d", "1/3", "2/3", 0.5]], "relaxed_in": "r²SCAN", "starting_structure": "a calculated one from the Open Quantum Materials Database"}, "ground_state": {"method": "r²SCAN", "program": "dft", "energy_above_hull_meV_per_atom": 72, "magnetic_order": "ferromagnetic"}, "notes_on_the_results": {"notes": ["With 2% less and more volume (steps of 0.02 in ln V), and the shape and atoms relaxed, in the same magnetic order, the pressure changes by +1.39 and −1.29 GPa, which is a bulk modulus of 67.1 GPa. Each 1% of volume changes a by 0.31% and c by 0.38%.", "The integral of the spin density's size, which is 0.45 μB per atom, changes by −0.50% when squeezed and by +0.44% when stretched, so d ln m/d ln V is 0.24. The net moment doesn't change."]}, "run_times": {"this_property": ["r²SCAN relaxation in a fixed cell, 5 runs (9 atoms, 588 k-points, spin-polarised): from 19 s (1 step) to 40 s (2 steps) on 16 vCPUs (Intel Xeon), summing to 2.6 min."]}}